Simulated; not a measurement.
{"material": "amorphous Ni₅₀Ti₅₀", "nominal_atomic_percent": {"Ni": 50, "Ti": 50}, "how_its_cells_were_made": "The learned potential PET-MAD-S 1.6 cooled 6 melts of about 100 atoms (starting temperature 1600 to 1700 K) at 13 to 14 K/ps, with its pressure corrected to DFT's, to 45% of their starting temperature, and then to 300 K in a few ps. VASP, in r²SCAN at one k-point, without spin, then relaxed each glass's atoms and volume at 0 K. So fast a quench leaves more disorder than a real glass has, and the composition may really crystallise or unmix.", "cell": "Number 4 of 6. One cell's values scatter about the glass's.", "atoms_in_the_cell": {"Ni": 50, "Ti": 50}, "structure": {"method": "A learned potential's quench, relaxed in r²SCAN by VASP.", "cubic_cell_side_angstrom": 11.063, "positions_angstrom": {"Ni": [[9.45, 2.67, 1.67], [3.1, 8.59, 4.61], [7.59, 8.74, 4.37], [8.37, 1.41, 7.84], [5.85, 6.95, 5.25], [2.78, 1.18, 3.04], [4.35, 7.96, 6.95], [2.72, 8.74, 2.12], [5.33, 1.69, 2.36], [5.25, 10.96, 0.61], [3.66, 4.41, 0.66], [3.4, 0.04, 5.36], [9.55, 6.62, 7.68], [5.47, 7.68, 9.32], [1.31, 0.88, 7.09], [7.44, 7.48, 0.27], [10.76, 10.7, 5.39], [0.57, 3.29, 8.09], [3.31, 5.58, 9.51], [0.18, 9.48, 1.89], [10.16, 8.51, 4.14], [5.27, 3.22, 7.08], [5.79, 4.37, 2.17], [1.79, 4.94, 3.79], [8.32, 4.97, 3.09], [5.13, 8.26, 3.33], [0.5, 8.19, 8.44], [7.3, 5.22, 6.85], [2.87, 6.87, 0.43], [6.89, 0.29, 3.84], [1.87, 3.78, 10.21], [8.97, 9.58, 0.73], [8.39, 2.39, 10.39], [7.55, 10.14, 7.96], [3.94, 0.41, 9.84], [9.3, 8.77, 6.52], [0.24, 1.02, 3.02], [6.01, 2.84, 0.26], [10.2, 5.17, 1.59], [8.69, 11.01, 9.89], [3.59, 1.87, 0.72], [6.02, 0.63, 6.6], [3.58, 3.95, 5.34], [2.25, 6.64, 7.42], [10.47, 5.92, 3.94], [9.03, 4.13, 5.24], [9.75, 6.22, 10.44], [9.2, 1.56, 4.15], [1.96, 10.2, 9.04], [11.02, 10.01, 10.26]], "Ti": [[7.39, 2.73, 3.19], [3.97, 6.28, 2.63], [10.75, 3.49, 3.53], [7.46, 0.88, 0.98], [1.8, 1.46, 9.65], [6.29, 1.05, 9.16], [6.97, 7.98, 7.23], [3.55, 3.51, 2.88], [5.04, 5.68, 7.71], [1.15, 7.3, 3.13], [1.41, 5.18, 1.26], [4.25, 3.1, 9.69], [2.97, 8.01, 9.28], [5.97, 4.68, 4.74], [10.37, 2.05, 6.18], [7.46, 2.62, 6.05], [1.34, 2.44, 1.31], [6.74, 9.56, 10.28], [2.26, 9.48, 6.77], [7.56, 6.16, 9.25], [4.96, 1.89, 4.73], [9.32, 10.47, 3.09], [2.71, 4.04, 7.55], [1.47, 10.2, 3.91], [10.49, 3.77, 10.63], [10.38, 0.66, 0.67], [4.66, 8.5, 0.69], [0.68, 5.74, 8.94], [5.43, 9.63, 5.39], [9.19, 8.48, 9.35], [0.37, 7.57, 5.97], [2.2, 10.7, 0.78], [6.81, 3.7, 9.03], [1.86, 2.22, 5.02], [7.93, 4.58, 0.6], [10.27, 1.59, 9.07], [5.44, 5.75, 10.96], [3.71, 1.37, 7.43], [6.93, 9.44, 2.16], [9.34, 4.18, 7.92], [9.34, 7.44, 1.98], [8.28, 10.85, 5.79], [3.2, 6.32, 5.33], [4.36, 10.55, 2.92], [0.42, 4.76, 5.95], [0.61, 7.84, 0.16], [8.56, 6.6, 5.16], [10.58, 10.37, 7.8], [4.77, 9.96, 8.22], [6.71, 6.63, 2.57]]}}, "density": {"method": "The volume that VASP's r²SCAN gave after the learned potential's quench.", "known_error": "Against 31 measured amorphous metals it was 3% high on average, and its root-mean-square error in a change was 9%.", "g_per_cm3": 6.53}, "resistivity": {"method": "Calculated by the Kubo–Greenwood formula, in r²SCAN without spin, by our plane-wave PAW DFT code, at 500 eV on a shifted 3×3×3 mesh. The formula's delta function is broadened to a half-width of 0.1 eV at 1/e of its height. The conductivity is averaged over the axes. The structure is VASP's relaxed one, with no thermal motion, so the temperature enters only by the Fermi function. Spin–orbit coupling, localisation beyond the cell, and a real sample's impurities, voids and surfaces are left out.", "known_error": "It narrowly missed our bar on 93 measured amorphous metals with under 40% of Mn, Fe and Co. It was about 10% low on average, and the root-mean-square error of the logarithm was 26% (32% among films), against 53% for one constant. By a split made afterwards, the 71 that are based on transition metals give 21% against 28%, with 83% of clearly different pairs in the right order, where our bar is 85%. All ten that measure over 300 µΩ cm came out at 0.4 to 0.7 of that. Only one of the 93 held nitrogen, and none was a boride or phosphide of an early transition metal.", "cautions": ["Some of these results are doubtful; see the notes after them."], "at_300_k_microohm_cm": 208.0, "at_other_broadenings_microohm_cm": {"0.05 eV": 218.0, "0.2 eV": 204.0, "0.4 eV": 195.0}, "notes_on_the_results": {"cautions": ["In this cell, the program found no broadening at which the conductivity is level at 300 K.", "The ten checked alloys that were calculated at over 200 µΩ cm came out at 0.5 to 1.4 of their measured values, and mostly too low."]}}, "density_of_states": {"method": "Our sums over the same levels, in r²SCAN without spin, by our plane-wave PAW DFT code, each broadened by exp(−x²/s²) with s = 0.15 eV, and counting both spins.", "known_error": "It wasn't checked against measurements. A measured Sommerfeld coefficient is larger than the bare one, by the electrons' coupling to vibrations and spins.", "at_the_fermi_level_per_ev_and_atom": 0.92}, "run_times": ["r²SCAN ground state and Kubo–Greenwood sums in our DFT code (100 atoms): 319 s on 16 vCPUs (AMD EPYC)."]}